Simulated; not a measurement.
{"material": "amorphous SiO₂/largely crystalline HfO₂ with an oxide layer of 75% Be and 25% Ge", "family": "dipole layers between amorphous silica and largely crystalline hafnia", "design": {"dopant": "Be", "codopant": "Ge", "share": 25}, "added_cations_1e14_per_cm2": {"Be": 5.44, "Ge": 1.81}, "method": "Learned potentials made this structure. NEP89 quenched the two films, and PET-MAD relaxed them, and then, with every mass set to 25 u, melted the middle of the stack at 5000 K, held it at 3200 K for 4.5 ps, cooled it to 1400 K in 9 ps and then to 100 K, and relaxed it. r²SCAN at 500 eV (PAW, Γ point, dipole correction) then relaxed it for up to 12 steps, towards 0.12 eV/Å. Atoms tagged 0 stayed where the potentials put them, and those tagged 2 moved as one body. The undoped stacks' and crystalline oxides' values were calculated beforehand in the DFT code, with the same PAW files. A threshold shift is the vacuum step of a blank, which is the same stack with a layer of HfO₂, less this stack's.", "check_against_measurements": "This method missed its check: for six elements, differences between mean shifts were 0.32 V off, where 0.25 was allowed and predicting no change gives 0.44. That supports a large change's direction, and not its size. The other quantities are unchecked. No measured shift was compared for Be. No measured shift was compared for Ge.", "limits": "There is no silicon channel, gate metal or fixed charge, and the layer was put at the interface by hand. The potentials have no explicit long-range electrostatics. PET-MAD's energies favour large dipoles more than r²SCAN's do, so it probably exaggerates differences between layers. The slab's free faces can set its gap. The melt's height is fixed by an assumed volume for each oxide, which the added thickness mostly repeats.", "note": "This is one small glass. Its step scatters from glass to glass by 0.6 to 1.2 V, depending on the layer, so only the mean of many is a prediction. A state's shares are as the DFT code divides it among the atoms, and another division would give other shares.", "zero_of_the_shifts": "The blank only adds HfO₂ to HfO₂, which should shift nothing, yet its vacuum step lies 0.26 ± 0.05 V from that of the stack with no layer, for an unknown cause. So the zero of these shifts is unsure by about that much, and those from the blank were mostly more negative than the measured ones.", "threshold_shift_of_all_cells_V": {"mean": 0.095, "standard_error": 0.079, "cells": 124, "mean_from_the_stack_with_no_layer": 0.355}, "r2SCAN": {"vacuum_step_hafnia_less_silica_eV": -1.503, "slab_gap_eV": 4.507, "highest_filled_state_shares": {"O": 0.95, "Si": 0.0, "Hf": 0.05, "Be": 0.0, "Ge": 0.0}, "lowest_empty_state_shares": {"O": 0.4, "Si": 0.0, "Hf": 0.54, "Be": 0.0, "Ge": 0.06}, "threshold_shift_V": -0.09, "largest_force_left_eV_per_angstrom": 3.082, "dopants": {"Be": {"effective_coordination_number": 3.13, "oxygen_bond_angstrom": 1.595, "share_of_its_oxygens_on_Si": 0.12, "share_of_its_oxygens_on_Hf": 0.88}, "Ge": {"effective_coordination_number": 4.31, "oxygen_bond_angstrom": 1.794, "share_of_its_oxygens_on_Si": 0.11, "share_of_its_oxygens_on_Hf": 1.0}}, "Si_O_Si_bridges": 43, "oxygens_on_one_Si": 10, "O_O_bonds": 0}, "structure_from_the_learned_potentials": {"cell_angstrom": [10.5, 10.5, 28.0], "elements": "O O O Si O O Si O O Si Si Si O O Si Si O Si O Si O Si Si Si O O Si O Si O O O Si Si O O Si O O Si O O Si O O O O O O O O O O Si O Si Si O O Si O O O O O O O O Si O O O O O O O Hf Hf Hf Hf Hf Hf O Hf O Hf O O O O Hf O Hf O O O Hf O O Hf O O O O O O Hf Hf O O O O Hf Hf O O O O O O O O O O Hf O O O O O Hf Hf Hf Hf O Hf O Hf O O O O O Hf Be O O O Ge Be Ge Be O O O Be O O Be Be O O", "tags": "100100001000001110111101111100100010100001000010111100110001100001110101211222212111111212221122221122111111212121212111212221212211222212121221111111111111111111", "positions_angstrom": [[1.306, 0.345, 12.897], [1.394, 6.51, 7.488], [8.62, 4.161, 5.23], [0.71, 6.072, 10.896], [8.257, 10.079, 8.77], [5.277, 7.773, 5.702], [3.845, 8.242, 6.27], [9.301, 0.424, 6.669], [4.916, 8.339, 10.244], [4.896, 7.31, 8.981], [1.675, 0.043, 8.856], [8.517, 4.153, 8.358], [9.757, 8.275, 7.402], [2.667, 0.768, 7.819], [8.457, 10.002, 10.402], [7.081, 2.187, 11.014], [5.833, 2.354, 12.044], [6.628, 7.547, 6.556], [4.521, 5.857, 9.612], [2.616, 0.161, 11.929], [4.09, 2.146, 9.995], [0.922, 6.527, 13.987], [4.367, 3.67, 6.273], [4.464, 8.149, 11.81], [7.934, 9.761, 13.296], [10.209, 4.844, 11.206], [8.603, 4.742, 11.286], [0.956, 6.746, 12.36], [2.022, 5.938, 6.105], [6.277, 7.185, 8.123], [8.057, 8.508, 10.917], [3.202, 4.806, 6.139], [3.911, 0.792, 6.808], [8.727, 9.536, 7.32], [6.542, 2.641, 9.544], [3.847, 7.892, 7.874], [9.736, 8.414, 15.424], [3.892, 2.138, 5.85], [4.679, 3.568, 7.862], [0.535, 7.675, 8.208], [0.061, 2.708, 6.399], [8.219, 3.184, 11.573], [7.195, 4.681, 5.901], [7.486, 8.92, 6.488], [1.434, 8.998, 8.452], [0.747, 5.16, 5.388], [0.501, 8.031, 14.511], [3.81, 9.864, 6.028], [0.184, 7.08, 9.718], [7.423, 0.636, 10.959], [5.736, 8.032, 12.778], [3.425, 1.516, 12.363], [7.202, 4.192, 7.439], [10.064, 4.243, 6.05], [8.034, 5.798, 12.422], [3.584, 5.5, 10.896], [5.148, 2.332, 8.791], [7.341, 6.294, 5.84], [0.371, 0.977, 8.655], [4.314, 2.576, 11.54], [2.204, 0.12, 10.38], [2.702, 7.331, 5.516], [9.688, 4.899, 7.501], [8.979, 2.593, 8.475], [5.714, 4.137, 5.423], [2.075, 5.394, 10.366], [3.976, 4.144, 11.678], [8.165, 4.957, 9.724], [9.943, 1.676, 7.523], [3.701, 6.729, 11.935], [5.21, 1.019, 7.804], [3.503, 9.364, 12.276], [9.913, 0.826, 22.77], [9.834, 6.884, 19.033], [0.244, 1.959, 16.419], [1.163, 3.22, 20.754], [2.916, 4.637, 21.235], [1.163, 1.974, 22.341], [8.169, 7.219, 22.345], [6.181, 5.815, 17.455], [6.415, 4.638, 21.234], [6.576, 0.59, 17.434], [2.918, 9.365, 19.152], [8.361, 5.291, 15.011], [2.931, 1.061, 15.537], [9.785, 0.558, 17.547], [6.282, 9.899, 19.106], [8.175, 8.468, 20.762], [6.124, 4.52, 18.994], [1.165, 5.747, 20.954], [9.916, 9.883, 21.248], [1.167, 8.469, 20.761], [1.134, 3.233, 18.506], [6.261, 5.487, 15.432], [9.919, 8.515, 22.724], [2.915, 8.517, 22.718], [8.164, 1.972, 22.34], [2.913, 3.269, 22.71], [4.52, 7.024, 17.333], [1.112, 1.703, 14.659], [9.914, 3.268, 22.715], [4.664, 0.499, 20.951], [9.878, 9.672, 19.15], [4.503, 10.062, 17.197], [6.623, 7.39, 18.62], [8.322, 5.621, 17.095], [4.726, 8.559, 18.618], [2.713, 5.717, 16.634], [4.666, 5.751, 20.946], [2.331, 3.117, 14.368], [6.412, 3.268, 22.705], [9.763, 4.224, 19.015], [2.913, 9.885, 21.244], [8.427, 8.251, 18.62], [2.92, 6.074, 22.763], [2.826, 4.381, 19.123], [8.167, 0.495, 20.955], [10.272, 1.801, 19.047], [10.011, 8.14, 16.987], [1.344, 10.123, 17.334], [2.914, 0.829, 22.766], [5.108, 2.954, 14.79], [1.162, 0.497, 20.957], [4.662, 3.225, 20.751], [6.414, 9.886, 21.243], [8.452, 7.574, 14.778], [6.416, 6.075, 22.762], [7.129, 1.084, 15.299], [8.17, 3.219, 20.753], [8.167, 5.748, 20.951], [7.649, 7.886, 12.726], [4.492, 3.315, 18.643], [4.663, 1.974, 22.335], [4.668, 7.221, 22.341], [9.915, 6.073, 22.767], [9.916, 4.634, 21.239], [9.878, 10.398, 11.04], [1.166, 7.22, 22.346], [2.811, 1.886, 18.261], [6.417, 8.517, 22.715], [5.382, 2.103, 17.464], [4.666, 8.473, 20.759], [6.412, 0.828, 22.764], [1.057, 8.424, 18.618], [8.894, 2.706, 19.175], [1.282, 4.449, 16.979], [2.31, 6.21, 14.768], [10.267, 5.468, 14.432], [2.936, 0.438, 17.221], [10.35, 0.518, 12.301], [8.482, 0.47, 14.341], [9.409, 5.566, 18.289], [2.035, 6.992, 17.906], [7.81, 3.491, 14.678], [8.092, 9.742, 17.234], [3.635, 2.41, 14.838], [9.711, 1.43, 13.503], [4.425, 4.505, 16.831], [5.236, 4.323, 15.448], [6.635, 2.54, 14.785], [9.696, 10.104, 15.363], [8.08, 1.756, 18.089]]}, "structure_after_r2SCAN": {"cell_angstrom": [10.5, 10.5, 28.0], "elements": "O O O Si O O Si O O Si Si Si O O Si Si O Si O Si O Si Si Si O O Si O Si O O O Si Si O O Si O O Si O O Si O O O O O O O O O O Si O Si Si O O Si O O O O O O O O Si O O O O O O O Hf Hf Hf Hf Hf Hf O Hf O Hf O O O O Hf O Hf O O O Hf O O Hf O O O O O O Hf Hf O O O O Hf Hf O O O O O O O O O O Hf O O O O O Hf Hf Hf Hf O Hf O Hf O O O O O Hf Be O O O Ge Be Ge Be O O O Be O O Be Be O O", "tags": "100100001000001110111101111100100010100001000010111100110001100001110101211222212111111212221122221122111111212121212111212221212211222212121221111111111111111111", "positions_angstrom": [[1.214, 0.339, 12.824], [1.394, 6.51, 7.488], [8.62, 4.161, 5.23], [0.699, 5.973, 10.826], [8.257, 10.079, 8.77], [5.277, 7.773, 5.702], [3.845, 8.242, 6.27], [9.301, 0.424, 6.669], [4.855, 8.349, 10.236], [4.896, 7.31, 8.981], [1.675, 0.043, 8.856], [8.517, 4.153, 8.358], [9.757, 8.275, 7.402], [2.667, 0.768, 7.819], [8.408, 9.899, 10.375], [7.069, 2.103, 10.976], [5.839, 2.291, 12.027], [6.628, 7.547, 6.556], [4.526, 5.85, 9.607], [2.564, 0.167, 11.924], [4.1, 2.162, 10.004], [0.674, 6.456, 13.889], [4.367, 3.67, 6.273], [4.356, 8.138, 11.784], [7.963, 9.592, 13.045], [10.162, 4.775, 11.143], [8.565, 4.642, 11.232], [0.954, 6.603, 12.294], [2.022, 5.938, 6.105], [6.277, 7.185, 8.123], [7.959, 8.378, 10.755], [3.202, 4.806, 6.139], [3.911, 0.792, 6.808], [8.727, 9.536, 7.32], [6.553, 2.6, 9.524], [3.847, 7.892, 7.874], [9.421, 8.334, 15.139], [3.892, 2.138, 5.85], [4.679, 3.568, 7.862], [0.535, 7.675, 8.208], [0.061, 2.708, 6.399], [8.236, 3.079, 11.5], [7.195, 4.681, 5.901], [7.486, 8.92, 6.488], [1.434, 8.998, 8.452], [0.747, 5.16, 5.388], [0.161, 7.998, 14.173], [3.81, 9.864, 6.028], [0.194, 7.035, 9.698], [7.386, 0.549, 10.951], [5.625, 7.992, 12.75], [3.391, 1.51, 12.365], [7.202, 4.192, 7.439], [10.064, 4.243, 6.05], [7.885, 5.632, 12.37], [3.558, 5.462, 10.858], [5.148, 2.332, 8.791], [7.341, 6.294, 5.84], [0.371, 0.977, 8.655], [4.314, 2.562, 11.556], [2.208, 0.138, 10.368], [2.702, 7.331, 5.516], [9.688, 4.899, 7.501], [8.979, 2.593, 8.475], [5.714, 4.137, 5.423], [2.06, 5.265, 10.306], [4.012, 4.142, 11.69], [8.108, 4.948, 9.706], [9.943, 1.676, 7.523], [3.584, 6.724, 11.866], [5.21, 1.019, 7.804], [3.417, 9.354, 12.28], [9.471, 0.6, 22.336], [9.68, 6.651, 18.658], [-0.029, 1.955, 16.345], [0.722, 2.993, 20.32], [2.474, 4.41, 20.802], [0.722, 1.748, 21.908], [7.728, 6.992, 21.911], [5.914, 5.554, 17.104], [5.974, 4.411, 20.801], [6.138, 0.209, 17.029], [2.527, 9.432, 18.692], [8.073, 5.106, 14.704], [2.624, 0.864, 15.363], [9.333, 0.334, 17.291], [5.769, 9.648, 18.703], [7.733, 8.242, 20.329], [5.722, 4.241, 18.592], [0.724, 5.521, 20.521], [9.475, 9.656, 20.814], [0.725, 8.242, 20.328], [0.584, 3.023, 18.126], [5.96, 5.221, 15.086], [9.478, 8.288, 22.291], [2.473, 8.29, 22.284], [7.723, 1.745, 21.906], [2.472, 3.043, 22.276], [4.242, 6.712, 16.848], [0.866, 1.598, 14.589], [9.472, 3.041, 22.282], [4.223, 0.272, 20.518], [9.47, 9.392, 18.748], [4.099, 9.682, 16.751], [6.222, 7.137, 18.276], [8.063, 5.585, 16.77], [4.256, 8.209, 18.196], [2.353, 5.549, 16.698], [4.225, 5.525, 20.513], [2.072, 3.015, 14.329], [5.971, 3.042, 22.272], [9.282, 3.961, 18.645], [2.471, 9.658, 20.81], [8.118, 7.801, 18.219], [2.478, 5.848, 22.33], [2.396, 4.192, 18.592], [7.725, 0.268, 20.522], [9.772, 1.572, 18.792], [9.795, 7.897, 16.634], [0.911, 9.928, 16.941], [2.473, 0.602, 22.332], [4.826, 2.752, 14.516], [0.721, 0.27, 20.523], [4.221, 2.998, 20.318], [5.973, 9.659, 20.81], [8.149, 7.464, 14.556], [5.975, 5.848, 22.329], [6.782, 0.864, 14.913], [7.729, 2.993, 20.32], [7.726, 5.521, 20.518], [7.508, 7.757, 12.549], [4.072, 3.031, 18.213], [4.222, 1.748, 21.902], [4.226, 6.994, 21.908], [9.474, 5.846, 22.334], [9.475, 4.408, 20.806], [9.847, 10.252, 10.972], [0.725, 6.993, 21.912], [2.372, 1.689, 17.961], [5.976, 8.29, 22.282], [4.943, 1.732, 17.13], [4.224, 8.247, 20.326], [5.971, 0.602, 22.33], [0.68, 8.216, 18.215], [8.399, 2.489, 18.814], [0.416, 4.847, 17.067], [1.926, 6.174, 14.879], [9.997, 5.389, 14.224], [2.567, 0.136, 17.068], [10.278, 0.426, 12.211], [8.247, 0.398, 14.068], [9.627, 5.299, 17.625], [2.177, 6.976, 18.045], [7.61, 3.254, 14.519], [7.71, 9.383, 16.908], [3.369, 2.18, 14.673], [9.541, 1.344, 13.342], [3.991, 4.244, 16.464], [4.84, 4.151, 15.103], [6.347, 2.364, 14.521], [9.394, 10.045, 15.188], [7.623, 1.466, 17.686]]}, "run_times": ["melt and quench of 2 cells with the learned potential PET-MAD, 64 runs (162 atoms): 2,275 to 5,627 s each on 4 vCPUs (AMD EPYC, Intel Xeon).", "r²SCAN relaxation, 128 runs (162 atoms): 109 to 960 s each on 16 vCPUs (AMD EPYC, Intel Xeon).", "HSE06 single point, 4 runs (162 atoms): 334 to 816 s each on 16 vCPUs (AMD EPYC, Intel Xeon)."]}